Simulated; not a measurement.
{"formula": "Cs2NaBiCl6", "space_group": "Fm-3m", "property": "relaxed structure and ground state", "method": {"name": "r²SCAN", "program": "VASP 6.6.1", "in_general": "The crystal is relaxed with density functional theory in VASP, a plane-wave PAW code, using r²SCAN, a meta-GGA functional, with spin. DFT starts from a learned potential's guess (PET-MAD or PET-OMat) where that lies near the starting structure, and from the starting structure too where the guess goes far. A few collinear magnetic orders are tried wherever a moment survives, and the relaxation keeps the starting symmetry unless such an order lowers it. All this is at 0 K, for perfectly ordered crystals, without zero-point energy, spin–orbit coupling, a Hubbard U or long-range dispersion forces. VASP gives the energies, forces and stresses, and our own optimiser moves the atoms and the cell, with the stress corrected for the finite cutoff.", "caveats": ["Spin–orbit coupling, which is left out, may narrow this gap. In our tests on 266 insulators with bismuth, pooled over methods from PBE and r²SCAN to hybrids and G₀W₀, it took 0.45 eV off the gap in the median, and up to 1.7."]}, "values": {"volume_Å3_per_atom": 32.1, "density_g_per_cm3": 3.68, "formation_energy_eV_per_atom": -1.871, "cohesive_energy_eV_per_atom": 3.11, "band_gap_eV": 4.2, "least_direct_gap_eV": 4.36, "magnetic_order": "none"}, "structure": {"cell": {"a": 10.869}, "sites": [["Cs", "8c", 0.25, 0.25, 0.25], ["Na", "4a", 0, 0, 0], ["Bi", "4b", 0.5, 0.5, 0.5], ["Cl", "24e", 0.2513, 0, 0]], "relaxed_in": "r²SCAN", "starting_structure": "a measured one from the Crystallography Open Database", "before_relaxation": {"space_group": "Fm-3m", "cell": {"a": 10.843}, "sites": [["Cs", "8c", 0.25, 0.25, 0.25], ["Na", "4a", 0, 0, 0], ["Bi", "4b", 0.5, 0.5, 0.5], ["Cl", "24e", 0.2523, 0, 0]]}}, "measured": ["Measured at 298 K: a = 10.843 Å (Majher et al., Chemistry of Materials, 2019; COD 4002957). The relaxed volume is 0.7% larger. In the measured cell, the relaxed fractional coordinates put every atom within 0.02 Å of its measured place."], "notes_on_the_results": {"notes": ["Relaxed Cs₂NaBiCl₆: space group Fm-3m, 10 atoms in the primitive cell, 32.10 Å³ per atom, 3.68 g/cm³", "Neighbours: Cs has 12 Cl at 3.84 Å [CsCl₁₂ cuboctahedron]. Na has 6 Cl at 2.73 Å [NaCl₆ octahedron]. Bi has 6 Cl at 2.70 Å [BiCl₆ octahedron]. Cl has 1 Bi at 2.70 Å, 1 Na at 2.73 Å and 4 Cs at 3.84 Å.", "Formation energy: −1.871 eV per atom, from bcc Cs (space group Im-3m), bcc Na (space group Im-3m), rhombohedral Bi (space group R-3m) and Cl₂ molecules.", "Magnetism: no moments survive from a start with parallel spins.", "Band gap (r²SCAN): 4.20 eV, indirect, from W to L. The least direct gap is 4.36 eV, at L. Spin–orbit coupling, which is left out, may narrow this gap. In our tests on 266 insulators with bismuth, pooled over methods from PBE and r²SCAN to hybrids and G₀W₀, it took 0.45 eV off the gap in the median, and up to 1.7."]}, "run_times": {"this_calculation": ["VASP, r²SCAN single point, 2 runs (10 atoms): 4.5 min (16 k-points, spin-polarised, light settings) and 4.6 min (4×4×4 k-mesh) on 4 vCPUs (AMD EPYC).", "The learned potential PET-OMat, finite-difference Hessian to precondition DFT's relaxation (10 atoms): 6 s on 4 vCPUs (Intel Xeon).", "VASP, r²SCAN relaxation (10 atoms, 16 k-points, 3 steps): 3.8 min on 16 vCPUs (AMD EPYC).", "VASP, r²SCAN single point with band energies (10 atoms, 3×3×3 k-mesh, bands at 33 k-points): 7.6 min on 16 vCPUs (AMD EPYC).", "Together these used 3.7 vCPU-hours."]}}